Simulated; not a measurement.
{"formula": "CuInTiS3", "space_group": "P2_1/m", "property": "spin–orbit splittings at the band edges", "method": {"name": "r²SCAN with spin–orbit coupling", "program": "dft", "known_error": "In our tests on 11 semiconductors with no atom heavier than tellurium, r²SCAN's split-off energies were typically 5% under the measured ones (in Carrier and Wei, arXiv:cond-mat/0403409), while its gaps are usually too narrow, and its spin splittings have had only one test against measurement (Sakano et al., arXiv:1205.3005)."}, "notes": ["The bands, and so the gap, were made self-consistent with spin–orbit coupling, with no atom moved.", "The crystal has an inversion, which with time reversal keeps every level twofold, so no band's spins are split.", "Coordinates of k are in the reciprocal axes of the conventional cell.", "The remaining notes are on the crystal's structure and ground state.", "r²SCAN puts Cu's and Ag's filled d levels too high, so such a compound's gap is typically 0.6 to 1.1 eV too narrow, and can close."], "structure": {"cell": {"a": 8.117, "b": 3.584, "c": 8.961, "beta": 111.57}, "sites": [["Cu", "2e", 0.0785, 0.25, 0.1064], ["In", "2e", 0.2408, 0.25, 0.7472], ["Ti", "2e", 0.6917, 0.25, 0.6632], ["S", "2e", 0.1154, 0.25, 0.3687], ["S", "2e", 0.5312, 0.25, 0.3618], ["S", "2e", 0.7705, 0.25, 0.9441]], "relaxed_in": "r²SCAN", "starting_structure": "a calculated one from the Alexandria database"}, "values": {"r²SCAN_gap_without_the_coupling_eV": 0.15, "r²SCAN_gap_with_the_coupling_eV": 0.14, "valence_top_at": "near k = (0.5, 0.03, −0.5)", "conduction_bottom_at": "zone-boundary point k = (0.5, 0, 0)", "valence_spin_splitting_meV": 0, "valence_spin_splitting_coefficient_α_eV_Å": 0, "conduction_spin_splitting_meV": 0, "conduction_spin_splitting_coefficient_α_eV_Å": 0}, "ground_state": {"method": "r²SCAN", "program": "dft", "energy_above_hull_meV_per_atom": 89, "magnetic_order": "none"}, "notes_on_the_results": {"notes": ["Without the coupling, neither edge is a threefold level that lies clear of the other bands, so no split-off energy is given."]}, "run_times": {"this_property": ["r²SCAN+SOC single point with band energies (12 atoms, 60 k-points, with a search for the band edges over many further k-points): 16 s on 16 vCPUs (AMD EPYC)."]}}